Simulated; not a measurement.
{"formula": "Ag3Sc3TiS8", "space_group": "R-3m", "property": "Bader charges", "method": {"name": "r²SCAN, with Bader's analysis of the density", "program": "our DFT code", "known_error": "In our tests on over 100 crystals, our DFT code's and VASP's mean charges of an element differed by 0.01 e in the median, and by about 0.3 e at most, in perchlorates, where our DFT code's match a calculation with all the electrons."}, "notes": ["Sites are numbered by element in the order of the structure's list, and are given only where an element's atoms differ by 0.05 e or more.", "A Bader charge is not an oxidation state: in a salt it's usually smaller, and in an alloy it also counts how the atoms share the space.", "Our own script averages the atoms' charges, and gives any maximum of the density on a bond between two like atoms of a non-metal or metalloid to those atoms.", "The remaining notes are on the crystal's structure and ground state.", "r²SCAN puts Cu's and Ag's filled d levels too high, so such a compound's gap is typically 0.6 to 1.1 eV too narrow, and can close."], "values": {"mean_charges_e": {"Ag": 0.55, "Sc": 1.87, "Ti": 1.92, "S": -1.15}, "charges_of_unlike_sites_e": {"S1": -1.19, "S2": -1.13}, "mean_basin_volumes_Å3": {"Ag": 18.6, "Sc": 10.1, "Ti": 9.0, "S": 25.9}}, "structure": {"cell": {"a": 7.387, "c": 19.266}, "sites": [["Ag", "9d", 0.5, 0, 0.5], ["Sc", "9e", 0.5, 0, 0], ["Ti", "3a", 0, 0, 0], ["S", "6c", 0, 0, 0.258], ["S", "18h", 0.1595, 0.8405, 0.0722]], "relaxed_in": "r²SCAN", "starting_structure": "a calculated one from the Alexandria database"}, "ground_state": {"method": "r²SCAN", "program": "our DFT code", "energy_above_hull_meV_per_atom": 42, "magnetic_order": "none"}, "run_times": {"this_property": ["Our DFT code, r²SCAN single point with Bader charges (15 atoms, 5×5×5 k-mesh): 20 s on 4 vCPUs (AMD EPYC)."]}}